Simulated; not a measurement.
{"formula": "CsK2CuO2", "space_group": "I4/mmm", "property": "effective masses", "method": {"name": "r²SCAN without spin–orbit coupling or phonons, as the bare bands' conductivity masses, averaged over each edge's carriers at 300 K", "program": "The DFT code and BoltzTraP2 26.3.1", "known_error": "We have no test on bands as narrow as its holes', whose masses depend strongly on the functional, and whose real carriers often hop as small polarons, while in our tests the electrons' masses of 12 semiconductors were 8% off HSE06's."}, "notes": ["A carrier's mass is the harmonic mean over directions.", "The distance to the next band is the least at one k-point, among the states within 0.1 eV of the edge.", "Coordinates of k are in the reciprocal axes of the conventional cell.", "The remaining notes are on the crystal's structure and ground state.", "r²SCAN binds monovalent Cu in oxides too weakly against divalent Cu and the metal, by about 0.1 eV for each Cu atom in our test against measurement. So it makes Cu₂O unstable against CuO and Cu, though the real one is stable.", "r²SCAN puts Cu's and Ag's filled d levels too high, so such a compound's gap is typically 0.8 to 1.5 eV too narrow, and can close."], "caution": "The crystal's structure or ground state is in some doubt; see the notes after the results.", "values": {"electron_mass_mₑ": 0.89, "electron_masses_by_direction_mₑ": {"in the ab plane": 0.61, "along c": 21}, "electron_density_of_states_mass_mₑ": 3.6, "effective_density_of_conduction_states_at_300_K_per_cm3": 1.7e+20, "conduction_bottom_at": "near k = (0.5, 0, 0)", "distance_to_the_next_conduction_band_eV": 1.4, "hole_mass_mₑ": 6.4, "hole_masses_by_direction_mₑ": {"in the ab plane": 5.6, "along c": 9.4}, "hole_density_of_states_mass_mₑ": 9.7, "effective_density_of_valence_states_at_300_K_per_cm3": 7.6e+20, "valence_top_at": "zone-boundary point k = (0, 0, 1)", "distance_to_the_next_valence_band_eV": 0.0}, "structure": {"cell": {"a": 5.274, "c": 9.666}, "sites": [["Cs", "2a", 0, 0, 0], ["K", "4d", 0, 0.5, 0.25], ["Cu", "2b", 0, 0, 0.5], ["O", "4e", 0, 0, 0.3155]], "relaxed_in": "r²SCAN", "starting_structure": "a calculated one, made by putting other elements into a structure from the Materials Project or the Crystallography Open Database and relaxing it with the learned potential PET-OMat"}, "ground_state": {"method": "r²SCAN", "program": "dft", "energy_above_hull_meV_per_atom": 14, "magnetic_order": "none"}, "notes_on_the_results": {"notes": ["Two bands meet at the valence top, to within 5 meV.", "The remaining notes are on the crystal's structure and ground state.", "The crystal's relaxation began in space group I4mm with 6 atoms in the primitive cell, and ended within 0.03 Å of the higher symmetry of space group I4/mmm.", "The crystal lies 14 meV per atom above another structure of this formula, one from our own calculations in space group Pnma."]}, "run_times": {"this_property": ["r²SCAN single point with band energies, 3 runs (6 atoms, 75 k-points): from 7 s (bands at 50 k-points) to 25 s (bands at 232 k-points) on 4 vCPUs (Intel Xeon), summing to 45 s.", "r²SCAN single point with band energies, 2 runs (6 atoms, 75 k-points, bands at 320 k-points): 10 to 17 s each on 16 vCPUs (Intel Xeon).", "BoltzTraP2, band interpolation and Boltzmann transport (6 atoms, 3 bands, 497 irreducible k-points): 5 s on 4 vCPUs (Intel Xeon).", "Together these used 11 vCPU-minutes."]}}